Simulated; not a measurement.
{"formula": "Rb2FeGeF6", "space_group": "Immm", "property": "electric field gradients and quadrupole couplings", "method": {"name": "r²SCAN+U (U = 2.5 eV on Fe)", "program": "dft", "known_error": "In our tests on 74 crystals, none a known magnet or with a U, 83 quadrupole couplings lay typically 10% from the measured ones, but small ones can be far off, and in four salts with nearly degenerate d orbitals Fe's Mössbauer splittings were mostly 1.6 to 3 times too large."}, "notes": ["The gradients are for atoms at rest. Vzz is the tensor's principal value of largest size. A coupling is the size of eQVzz/h, for the isotope's tabulated quadrupole moment Q (Stone, IAEA, INDC(NDS)-0833, 2021). A site's number counts its element's sites in the structure's order.", "The gradients are those of the magnetic state, whose order, uneven filling of the orbitals or slight distortion can give a site a gradient or an asymmetry that the structure's symmetry forbids. Where it makes a site's atoms differ, the largest is given. An NQR line leaves out the hyperfine field of that order, which would split it.", "The remaining notes are on the crystal's structure and ground state.", "In our tests on five chlorides and bromides, the gap in r²SCAN with a U was up to 1.5 eV too narrow. We have tested no fluoride, whose gap may be several eV too narrow.", "r²SCAN+U can choose the wrong magnetic order, or give one to a crystal that really has none.", "With a U, an order of the d orbitals can distort a crystal far more than it really does."], "caution": "The crystal's structure or ground state is in some doubt; see the notes after the results.", "structure": {"cell": {"a": 6.015, "b": 6.119, "c": 8.643}, "sites": [["Rb", "4i", 0, 0, 0.248], ["Fe", "2b", 0, 0.5, 0.5], ["Ge", "2d", 0.5, 0, 0.5], ["F", "4j", 0.5, 0, 0.2445], ["F", "8n", 0.2624, 0.2426, 0]], "relaxed_in": "r²SCAN+U (U = 2.5 eV on Fe)", "starting_structure": "a calculated one from the Alexandria database"}, "values": {"sites": {"Rb": {"Vzz_1e21_V_per_m2": -0.53, "asymmetry": 0.03, "Vzz_axis": "along a (towards a neighbouring F)", "isotope": "87Rb", "quadrupole_coupling_size_MHz": 1.7, "highest_NQR_line_MHz": 0.851}, "Fe": {"Vzz_1e21_V_per_m2": 20.4, "asymmetry": 0.1}, "Ge": {"Vzz_1e21_V_per_m2": -1.12, "asymmetry": 0.18, "isotope": "73Ge", "quadrupole_coupling_size_MHz": 5.29, "highest_NQR_line_MHz": 0.879}, "F1": {"Vzz_1e21_V_per_m2": 7.15, "asymmetry": 0.14}, "F2": {"Vzz_1e21_V_per_m2": 7.35, "asymmetry": 0.07}}}, "ground_state": {"method": "r²SCAN+U", "program": "dft", "energy_above_hull_meV_per_atom": 146, "magnetic_order": "antiferromagnetic"}, "notes_on_the_results": {"notes": ["The remaining notes are on the crystal's structure and ground state.", "The crystal's relaxation began in space group Fm-3m with 10 atoms in the primitive cell, and didn't keep that symmetry.", "The electrons with a U may settle in several states, and this is the lowest that a search found in this cell."]}, "run_times": {"this_property": ["r²SCAN+U single point with electric field gradients (20 atoms, 108 k-points, spin-polarised): 25 s on 16 vCPUs (Intel Xeon)."]}}